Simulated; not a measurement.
{"formula": "KAgRhF6", "space_group": "P312", "property": "magnetic ordering temperature, exchange couplings and magnons", "method": {"name": "r²SCAN linear response, with a classical Monte Carlo", "program": "The DFT code and UppASD 6.0.2"}, "notes": ["These values belong to the calculated collinear order, which may well not be the real one, and another order would have others.", "The spins are turned slightly, with all the electrons free to relax, and the energy is mapped on E = −Σ J e·e over pairs of unit vectors, so a positive J favours parallel spins.", "The Curie–Weiss temperature is much rougher than an ordering temperature, and can have the wrong sign where couplings compete.", "A coupling's neighbours are the number of such pairs that an atom of its first site has, on average.", "The remaining notes are on the crystal's structure and ground state.", "Without a U, r²SCAN can turn an insulating oxide or halide with moments into a metal.", "r²SCAN can give a metal moments that are too large, or that the real one lacks, and can choose the wrong order."], "caution": "Some of these results are doubtful; see the notes after them.", "structure": {"cell": {"a": 5.888, "c": 5.193}, "sites": [["K", "1a", 0, 0, 0], ["Ag", "1d", "1/3", "2/3", 0.5], ["Rh", "1f", "2/3", "1/3", 0.5], ["F", "6l", 0.3973, 0.059, 0.707]], "relaxed_in": "r²SCAN", "starting_structure": "a calculated one from the Alexandria database"}, "values": {"curie_temperature_K": 18, "mean_field_temperature_K": 34, "curie_weiss_temperature_K": 34, "model_keeps_the_order": true, "magnon_bandwidth_meV": 27, "spin_wave_stiffness_meV_Å2": 32, "exchange_stiffness_pJ_per_m": 0.08, "mean_spins_with_what_they_induce_μB": {"Rh": 1.0}, "chief_couplings": [{"pair": "Rh–Rh", "distance_Å": 5.19, "neighbours": 2, "J_meV": 0.0}, {"pair": "Rh–Rh", "distance_Å": 5.89, "neighbours": 6, "J_meV": 1.47}, {"pair": "Rh–Rh", "distance_Å": 7.85, "neighbours": 12, "J_meV": 0.0}, {"pair": "Rh–Rh", "distance_Å": 10.2, "neighbours": 6, "J_meV": -0.02}]}, "ground_state": {"method": "r²SCAN", "program": "dft", "energy_above_hull_meV_per_atom": 30, "magnetic_order": "ferromagnetic", "kind_of_order_is_decided_in_this_method": false}, "notes_on_the_results": {"notes": ["An oxide or a halide without a gap is often a false metal, whose couplings can be far from the real crystal's.", "In this calculation it is a metal. The moment on Ag (0.11 μB) counts as induced, and not as a spin. Induced moments are by Hirshfeld's partitioning.", "All of one atom's couplings add up to: Rh +8.75 meV. The model fades them out between 12 and 24 Å, and each sum is of the faded ones, though the chief couplings are given whole.", "In the model this order is stable against every small turn, so no spiral, canting or other order lies lower.", "In one direction its order has next to no stiffness, since its layers or chains are hardly coupled or since couplings cancel, and a lone layer or chain of such spins never quite orders. So the Monte Carlo's figure is only an estimate: the temperature at which the order spreads across the finite sample that was simulated, or across one of its layers. Whether and where the real crystal orders would depend on its anisotropy and on quantum fluctuations, which are left out.", "The magnons are from linear spin-wave theory without anisotropy. Their stiffness is the geometric mean of three principal values that run from 1.5 to 150 meV Å². The higher magnons would be broadened by the electrons' spin flips. The model holds these small moments at a fixed size, so its magnons may be far off.", "The response is on a k-mesh of 768 points, with a smearing of 0.1 eV. The DFT code warned that this smearing is too wide for a gap on that mesh, so the couplings may be far from those at 0 K.", "Moments this small change their size as they turn, which the model leaves out, so the temperatures may be wrong by a factor of two or more.", "A metal's distant couplings converge slowly. In our test on 142 metals of up to 16 atoms, by the force theorem, a k-mesh 1.5 times as fine, with the couplings faded out by 36 Å, changed the mean-field temperature by a median 1%. It changed those stiffnesses and magnon speeds that we would give as values by a median 3%, and one in ten by over 14%, and it reversed the order's stability against small turns in 9 of the metals.", "The remaining notes are on the crystal's structure and ground state.", "The magnetic order is undecided, since the lowest states are too close to rank with confidence.", "The Rh ions lie on a symmetry axis and, by a rough count from the net moment, may have their d level partly filled. Uniform strains that split it led to no clearly lower state, but no run started from a Jahn–Teller distortion that alternates from ion to ion. So r²SCAN could have missed a gap that needs such a distortion, or an order of the orbitals or charges.", "The ground state leaves out spin–orbit coupling, which is strong on Rh, and can change or remove the moments, and with them the order and any gap."]}, "run_times": {"this_property": ["r²SCAN single point with exchange couplings (9 atoms, 768 k-points, spin-polarised): 7.6 min on 8 vCPUs (Intel Xeon).", "UppASD, classical Heisenberg Monte Carlo temperature scan with the model's ground state and spin waves (1 spin and 196 couplings per cell, supercells of some thousands of spins): 1.8 min on 2 vCPUs (Intel Xeon).", "Together these used 64 vCPU-minutes."]}}